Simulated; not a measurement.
{"formula": "Au4InSn12", "space_group": "Im-3", "property": "Mössbauer parameters", "of": {"nucleus": "119Sn"}, "method": {"name": "r²SCAN", "program": "dft", "known_error": "In our tests its isomer shifts missed 27 measured ones by 0.12 mm/s on average, and its splittings were typically a quarter off, and too large for tin(II)."}, "notes": ["The parameters are for atoms at rest. Velocities are for the γ ray of 23.87 keV. The splitting has the sign of eQVzz, for the excited level's tabulated quadrupole moment Q of −132 mb (Stone, IAEA, INDC(NDS)-0833, 2021).", "The isomer shift is against CaSnO₃ or SnO₂, from the density at the nucleus by a straight line that is fitted to the measured shifts of 27 sites. How well it ranks similar crystals hasn't been tested.", "Spin–orbit coupling is left out, which can move the gradients at and beside Au, In and Sn. In our tests it moved some heavy elements' by next to nothing, and Bi's in Bi₂Se₃ by over half.", "The remaining notes are on the crystal's structure and ground state.", "r²SCAN puts grey tin, the reference for Sn, about 0.1 eV per atom too far below white tin, the metal (against the real difference in Mehl et al., arXiv:2010.07168). So a metal's formation energy can be about 0.1 eV too high for each Sn atom, as our fit to measured intermetallics also finds, with a wide scatter. That changes its energy above the hull only where elemental Sn is a competing phase."], "values": {"sites": {"Sn": {"isomer_shift_mm_per_s": 2.32, "quadrupole_splitting_mm_per_s": -0.17, "Vzz_1e21_V_per_m2": 2.02, "asymmetry": 0.05, "Vzz_axis": "towards a neighbouring Sn"}}}, "structure": {"cell": {"a": 9.649}, "sites": [["Au", "8c", 0.25, 0.25, 0.25], ["In", "2a", 0, 0, 0], ["Sn", "24g", 0, 0.1532, 0.3468]], "relaxed_in": "r²SCAN", "starting_structure": "a calculated one from the Alexandria database"}, "ground_state": {"method": "r²SCAN", "program": "dft", "energy_above_hull_meV_per_atom": 53, "magnetic_order": "none"}, "notes_on_the_results": {"notes": ["At Sn, a coarser mesh of k-points changes the quadrupole splitting by 0.01 mm/s.", "By Löwdin's projections, Sn's valence shell holds 1.57 s and 2.56 p electrons, of which the p orbital along the axis of Vzz holds 0.81 electrons, and the two across it 0.87 each on average. These counts move charge from anions to cations, so they compare only between sites with like neighbours, and to about 0.03 electron. In our tests an imbalance of under 0.2 electron followed the gradient poorly. In a few test crystals an s electron was worth about +3.6 mm/s of shift, and a p electron −0.4."]}, "run_times": {"this_property": ["r²SCAN single point with electric field gradients (17 atoms, 8×8×8 k-mesh): 14 s on 16 vCPUs (Intel Xeon).", "r²SCAN single point with electric field gradients (17 atoms, 6×6×6 k-mesh): 36 s on 4 vCPUs (Intel Xeon).", "r²SCAN single point (17 atoms, 6×6×6 k-mesh): 58 s on 4 vCPUs (Intel Xeon).", "Together these used 10 vCPU-minutes."]}}